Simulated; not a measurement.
{"formula": "Cr3O8", "space_group": "C2/m", "property": "Bader charges", "method": {"name": "r²SCAN+U+rVV10 (U = 1 eV on Cr), with Bader's analysis of the density", "program": "our DFT code", "known_error": "In our tests on over 100 crystals, our DFT code's and VASP's mean charges of an element differed by 0.01 e in the median, and by about 0.3 e at most, in perchlorates, where our DFT code's match a calculation with all the electrons."}, "notes": ["Sites are numbered by element in the order of the structure's list, and are given only where an element's atoms differ by 0.05 e or more.", "A Bader charge is not an oxidation state: in a salt it's usually smaller, and in an alloy it also counts how the atoms share the space.", "Our own script averages the atoms' charges, and gives any maximum of the density on a bond between two like atoms of a non-metal or metalloid to those atoms.", "The remaining notes are on the crystal's structure and ground state.", "r²SCAN+U+rVV10 can choose the wrong magnetic order, or give one to a crystal that really has none."], "caution": "The crystal's structure or ground state is in some doubt; see the notes after the results.", "structure": {"cell": {"a": 8.709, "b": 5.363, "c": 5.848, "beta": 89.1}, "sites": [["Cr", "2a", 0, 0, 0], ["Cr", "4i", 0.3539, 0, 0.259], ["O", "4i", 0.2157, 0, 0.0717], ["O", "4i", 0.2902, 0, 0.5103], ["O", "8j", 0.035, 0.2451, 0.7798]], "relaxed_in": "r²SCAN+U+rVV10 (U = 1 eV on Cr)", "starting_structure": "a calculated one from the Materials Project"}, "values": {"mean_charges_e": {"Cr": 2.2, "O": -0.83}, "charges_of_unlike_sites_e": {"O1": -0.88, "O2": -0.63, "O3": -0.9}, "mean_basin_volumes_Å3": {"Cr": 7.0, "O": 14.5}}, "ground_state": {"method": "r²SCAN+U+rVV10", "program": "our DFT code", "energy_above_hull_meV_per_atom": 99, "magnetic_order": "antiferromagnetic"}, "notes_on_the_results": {"notes": ["The remaining notes are on the crystal's structure and ground state.", "The crystal's relaxation moved far from the starting structure.", "Another structure of this formula, one from Alexandria in space group Pnnm, lies 7 meV per atom below the crystal.", "In its magnetic order, a distortion shifts atoms by up to 0.01 Å, which is averaged out in the structure that is given.", "In our tests on oxides of tetravalent or pentavalent Cr, so narrow a gap in r²SCAN with a U was typically a quarter of HSE06's. So it may be several times too narrow, though the only one that we could set against measurement was too wide."]}, "run_times": {"this_property": ["Our DFT code, r²SCAN+U+rVV10 single point with Bader charges (22 atoms, 160 k-points, spin-polarised): 97 s on 16 vCPUs (AMD EPYC)."]}}